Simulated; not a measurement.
{"formula": "NbPd2Cu", "space_group": "I4/mmm", "property": "plasma frequency and Fermi velocity", "method": {"name": "r²SCAN", "program": "The DFT code and BoltzTraP2 26.3.1", "known_error": "In our tests on 28 metals, its plasma frequencies missed the measured ones by 13% in the median and were mostly too high, most of all in the magnets Fe and FeSn, at 1.7 and 2.6 times the measured."}, "notes": ["BoltzTraP2 interpolated the bands from 2041 irreducible k-points. The sums over the Fermi surface are at 300 K, without spin–orbit coupling. The plasma frequency is Drude's, unscreened. All electrons are taken to have one mean free path λ, which isn't calculated. Correlations that make electrons heavier are left out.", "These are the figures of the magnetic order that is given, and can change much with that order."], "caution": "The crystal's structure or ground state is in some doubt; see the notes after the results.", "values": {"plasma_frequency_eV": 3.25, "rms_fermi_velocity_1e5_m_per_s": 3.43, "resistivity_times_mean_free_path_1e-16_ohm_m2": 18.1, "lowest_plasma_frequency_eV": 2.68, "highest_plasma_frequency_eV": 3.49, "resistivity_times_mean_free_path_along_best_axis_1e-16_ohm_m2": 16.6, "resistivity_times_mean_free_path_along_worst_axis_1e-16_ohm_m2": 22.0, "spin_polarisation_of_current_percent": 13}, "structure": {"cell": {"a": 3.873, "c": 7.786}, "sites": [["Nb", "2a", 0, 0, 0], ["Pd", "4d", 0, 0.5, 0.25], ["Cu", "2b", 0, 0, 0.5]], "relaxed_in": "r²SCAN", "starting_structure": "a calculated one from the Alexandria database"}, "ground_state": {"method": "r²SCAN", "program": "dft", "energy_above_hull_meV_per_atom": 40, "magnetic_order": "ferromagnetic", "kind_of_order_is_decided_in_this_method": false}, "notes_on_the_results": {"notes": ["The plasma frequency is 3.49 eV in the ab plane and 2.68 along c, with a root mean square of 3.25.", "The resistivity times λ is 16.6 × 10⁻¹⁶ Ω m² in the ab plane and 22.0 along c, with a harmonic mean of 18.1.", "The mean plasma frequency is 2.44 eV for the majority spin and 2.14 eV for the minority spin, which add in squares. In these sums the two spins have 0.31 and 0.19 states per eV and atom, with root-mean-square velocities of 3.29 and 3.63 × 10⁵ m/s. With one relaxation time, the current's spin polarisation is 13%, in favour of the majority spin.", "The remaining notes are on the crystal's structure and ground state.", "DFT often gives a metal weak moments that the real one lacks, so this one's may not be real."]}, "run_times": {"this_property": ["r²SCAN single point with band energies (4 atoms, 3,456 k-points, bands at 114 k-points, spin-polarised): 21 s on 4 vCPUs (AMD EPYC).", "r²SCAN single point with band energies, 8 runs (4 atoms, 3,456 k-points, spin-polarised): from 8 s (bands at 301 k-points) to 17 s (bands at 320 k-points) on 16 vCPUs (AMD EPYC), summing to 1.9 min.", "BoltzTraP2, band interpolation and Boltzmann transport, 4 runs (4 atoms, 8 bands): from 9 s (114 irreducible k-points) to 38 s (2,041 irreducible k-points) on 4 vCPUs (AMD EPYC), summing to 72 s.", "Together these used 36 vCPU-minutes."]}}